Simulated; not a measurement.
{"formula": "Ti4IrS8", "space_group": "C2/m", "property": "relaxed structure and formation energy", "method": {"name": "r²SCAN", "program": "dft", "known_error": "On compounds other than oxides and halides in our tests, it missed measured formation enthalpies by 0.06 eV per atom and volumes by 1.6% on average. Its competing phases and elements may have used one too. Put on one zero, their energies agreed within 0.13 meV per atom in nine of ten, but about one magnetic run in fifty ended in another state."}, "notes": ["A learned potential took the relaxation's first steps, and DFT finished it. No distortion of lower symmetry was looked for, except any that an order of spins or orbitals brings, so the crystal may be unstable against one.", "The values with spin–orbit coupling rest on a further run, with no atom moved. All the others leave it out.", "The hull is built from a list of measured and predicted phases of these elements, in the same method. Most of those were relaxed by a learned potential and then loosely by DFT, which in a few left the potential's cell as it was.", "In our tests the cohesive energies of 22 transition metals missed by 0.4 eV per atom on average, and a compound carries its elements' errors in proportion.", "The states at the Fermi level are averaged over about 0.1 eV.", "A label such as Ti1 counts that element's sites, in the structure's order.", "Our list of phases has no other structure of this formula, so none was compared."], "values": {"formation_energy_eV_per_atom": -1.382, "energy_above_hull_meV_per_atom": 8, "cohesive_energy_eV_per_atom": 5.19, "band_gap_eV": 0.0, "states_at_fermi_level_per_eV_per_atom": 0.48, "unenhanced_sommerfeld_coefficient_mJ_per_K2_per_mol_of_atoms": 1.12, "density_g_per_cm3": 4.64, "volume_Å3_per_atom": 17.62, "magnetic_order": "none", "formation_energy_with_spin_orbit_eV_per_atom": -1.381, "band_gap_with_spin_orbit_eV": 0.0, "states_at_fermi_level_with_spin_orbit_per_eV_per_atom": 0.48, "dimensions_of_bonding": 3, "is_polar": false, "nearest_neighbours_Å": {"Ti–S": 2.37, "Ir–S": 2.39}, "neighbours": {"Ti1": "6 S (2 at 2.39, 2 at 2.46 and 2 at 2.47 Å) and 3 Ti (1 at 3.22 and 2 at 3.31 Å) [TiS₆ octahedron, angles 85 to 95°]", "Ti2": "6 S at 2.37 to 2.47 Å and 1 Ir at 2.96 Å [TiS₆ octahedron, angles 85 to 94°]", "Ir": "6 S (4 at 2.39 and 2 at 2.41 Å) and 2 Ti at 2.96 Å [IrS₆ octahedron]", "S1": "1 Ir at 2.41 Å and 3 Ti (1 at 2.46 and 2 at 2.47 Å)", "S2": "3 Ti (1 at 2.37 and 2 at 2.39 Å)", "S3": "1 Ir at 2.39 Å and 3 Ti (1 at 2.44, 1 at 2.46 and 1 at 2.47 Å)"}, "lowest_mixture_of_other_formulas": [{"formula": "Ti7S12", "space_group": "P-1", "share_of_atoms": 0.823, "formation_energy_eV_per_atom": -1.574, "structure_is_from": "the Materials Project"}, {"formula": "Ir2S3", "space_group": "Pbcn", "share_of_atoms": 0.159, "formation_energy_eV_per_atom": -0.505, "structure_is_from": "the Materials Project"}, {"formula": "TiIr3", "space_group": "Pm-3m", "share_of_atoms": 0.018, "formation_energy_eV_per_atom": -0.782, "structure_is_from": "the Materials Project"}], "energy_above_that_mixture_meV_per_atom": 8}, "structure": {"cell": {"a": 11.356, "b": 6.851, "c": 8.109, "beta": 133.44}, "sites": [["Ti", "4g", 0, 0.2647, 0], ["Ti", "4i", 0.2646, 0, 0.5089], ["Ir", "2c", 0, 0, 0.5], ["S", "4i", 0.0298, 0, 0.825], ["S", "4i", 0.4525, 0, 0.166], ["S", "8j", 0.2057, 0.2435, 0.6684]], "relaxed_in": "r²SCAN", "before_relaxation": {"source": "a guess, made by putting other elements into another crystal's structure, and relaxing or resizing it with learned potentials", "space_group": "C2/m", "cell": {"a": 11.388, "b": 6.819, "c": 8.156, "beta": 133.72}, "sites": [["Ti", "4g", 0, 0.2628, 0], ["Ti", "4i", 0.2624, 0, 0.5105], ["Ir", "2c", 0, 0, 0.5], ["S", "4i", 0.0329, 0, 0.8272], ["S", "4i", 0.453, 0, 0.1655], ["S", "8j", 0.2056, 0.2468, 0.6685]]}}, "notes_on_the_results": {"notes": ["Through its 6 S, Ti1 shares edges with 6 Ti, and corners with 4 Ir. Through its 6 S, Ti2 shares a face with 1 Ir, edges with 6 Ti, and corners with 2 Ir. Through its 6 S, Ir shares faces with 2 Ti, and corners with 12 Ti.", "The formation energy is relative to ω-Ti (lower in r²SCAN than its usual form), fcc Ir and orthorhombic S₈.", "The relaxed crystal is itself among the listed phases, one built by analogy with a form of CoTi₄S₈.", "No lower state came from starting with parallel or opposed spins."]}, "run_times": {"relaxation_and_ground_state": ["The learned potential PET-MAD, first guess at the structure, which DFT may not use (13 atoms): 9 s on 4 vCPUs (Intel Xeon).", "r²SCAN single point, 4 runs (13 atoms): from 12 s (144 k-points, light settings) to 17 s (150 k-points, light settings) on 4 vCPUs (AMD EPYC), summing to 60 s.", "r²SCAN single point, 9 runs: from 9 s (13 atoms, 144 k-points, spin-polarised, light settings) to 22 s (26 atoms, 75 k-points, spin-polarised, light settings) on 16 vCPUs (AMD EPYC), summing to 2.1 min.", "r²SCAN relaxation (13 atoms, 180 k-points, 6 steps): 16 s on 16 vCPUs (AMD EPYC).", "r²SCAN single point with band energies (13 atoms, 192 k-points, bands at 282 k-points): 21 s on 16 vCPUs (AMD EPYC).", "r²SCAN single point with density of states (13 atoms, 100 k-points, 800-point k-mesh for the density of states): 14 s on 16 vCPUs (AMD EPYC).", "r²SCAN+SOC single point with density of states (13 atoms, 100 k-points, 800-point k-mesh for the density of states): 35 s on 16 vCPUs (AMD EPYC).", "Together these used 61 vCPU-minutes."]}}